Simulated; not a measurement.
{"material": "amorphous SiO₂/largely crystalline HfO₂ with an oxide layer of Pr, at 10.9×10¹⁴ cations/cm²", "family": "thinner and thicker dipole layers between amorphous silica and largely crystalline hafnia", "design": {"dopant": "Pr", "codopant": null, "share": 50, "cations": 12}, "added_cations_1e14_per_cm2": {"Pr": 10.88}, "method": "Learned potentials made this structure. NEP89 quenched the two films, and PET-MAD relaxed them, and then, with every mass set to 25 u, melted the middle of the stack at 5000 K, held it at 3200 K for 4.5 ps, cooled it to 1400 K in 9 ps and then to 100 K, and relaxed it. r²SCAN in our DFT code at 500 eV (PAW, Γ point, dipole correction) then relaxed it for up to 12 steps, towards 0.12 eV/Å. Atoms tagged 0 stayed where the potentials put them, and those tagged 2 moved as one body. The undoped stacks' and crystalline oxides' values were calculated beforehand in our DFT code, with the same PAW files. A threshold shift is the vacuum step of a blank, which is the same stack with a layer of HfO₂, less this stack's. The learned potential is poor for open 4f shells, so it melted La in place of Pr, and only the DFT relaxation tells the two apart. There Pr is trivalent, with its 4f electrons held in the core, so their levels are left out of the gap. The blank's layer has as many cations as this one. What HSE06 adds to the blank is taken from a blank with eight. No cell was tested for whether bonds still join the silica to the hafnia.", "check_against_measurements": "At this dose the method failed its check. With La, Al and Y, mean shifts from the blank were 0.37 V off, where predicting no shift gives 0.29, though the three came out in the measured order. From the stack with no layer, which wasn't the check's zero, they were 0.20 V off. The measured values were interpolated or scaled from other doses, and the other elements and quantities are unchecked at this one. No measured shift was compared for Pr.", "limits": "There is no silicon channel, gate metal or fixed charge, and the layer was put at the interface by hand. The potentials have no explicit long-range electrostatics. PET-MAD's energies favour large dipoles more than r²SCAN's do, so it probably exaggerates differences between layers. The slab's free faces can set its gap. The melt's height is fixed by an assumed volume for each oxide, which the added thickness mostly repeats.", "note": "This is one small glass. Its step scatters from glass to glass by 0.6 to 1.2 V, depending on the layer, so only the mean of many is a prediction. A state's shares are as our DFT code divides it among the atoms, and another division would give other shares.", "caution": "Some of these results are doubtful; see the notes after them.", "zero_of_the_shifts": "The blank only adds HfO₂ to HfO₂, which should shift nothing, yet its vacuum step lies 0.41 ± 0.05 V from that of the stack with no layer, for an unknown cause. So the zero of these shifts is unsure by about that much, and those from the blank were mostly more negative than the measured ones.", "threshold_shift_of_all_cells_V": {"mean": -0.858, "standard_error": 0.08, "cells": 127, "mean_from_the_stack_with_no_layer": -0.445}, "r2SCAN": {"vacuum_step_hafnia_less_silica_eV": -1.084, "slab_gap_eV": 3.846, "highest_filled_state_shares": {"O": 0.92, "Si": 0.01, "Hf": 0.0, "Pr": 0.07}, "lowest_empty_state_shares": {"O": 0.4, "Si": 0.0, "Hf": 0.6, "Pr": 0.0}, "threshold_shift_V": -0.664, "largest_force_left_eV_per_angstrom": 0.428, "dopants": {"Pr": {"effective_coordination_number": 5.26, "oxygen_bond_angstrom": 2.392, "share_of_its_oxygens_on_Si": 0.39, "share_of_its_oxygens_on_Hf": 0.44}}, "Si_O_Si_bridges": 41, "oxygens_on_one_Si": 14, "O_O_bonds": 0}, "structure_from_the_learned_potentials": {"cell_angstrom": [10.5, 10.5, 31.0], "elements": "O Si O O O Si Si Si Si O O Si O O O O Si O O O O O O Si O Si O O O O O Si O O O O Si O O Si O O Si O Si Si O O O Si Si Si Si O Si Si O Si O O O Si Si O O O O O O O O O O Hf O O O Hf Hf Hf O O O Hf O O O O Hf Hf Hf Hf O Hf Hf O O O O O Hf Hf O O O Hf Hf Hf O O O O O O O Hf O O O O O O O Hf O O Hf Hf Hf O O Hf O O O O Hf O O O O O O Hf O O O Pr O Pr Pr O Pr Pr O O Pr Pr O Pr Pr O O Pr O O Pr O O O O O Pr O", "tags": "100111011111110000011000110101110111101010111000010100011101000001110001222211122121211111112122112221212221222211121112211212122111221122112212111111111111111111111111111111", "positions_angstrom": [[3.573, 8.158, 11.341], [4.524, 10.298, 5.912], [1.972, 4.996, 6.458], [3.345, 0.122, 9.806], [2.444, 5.255, 10.953], [4.646, 3.026, 12.153], [3.104, 3.962, 7.029], [6.156, 7.191, 13.336], [10.178, 7.452, 12.404], [1.217, 8.732, 10.052], [7.321, 4.7, 17.628], [2.942, 0.955, 11.131], [1.987, 2.183, 10.842], [2.528, 7.416, 15.308], [4.598, 0.019, 7.55], [3.506, 0.895, 5.249], [0.924, 6.164, 6.924], [7.426, 4.479, 6.306], [9.435, 8.549, 8.622], [1.335, 7.803, 12.494], [8.723, 0.104, 9.873], [1.912, 10.171, 6.854], [0.801, 6.593, 8.493], [9.848, 1.529, 6.257], [8.592, 9.832, 18.58], [6.762, 6.136, 18.085], [3.828, 8.836, 5.688], [7.366, 2.342, 9.809], [4.62, 3.964, 6.362], [7.11, 5.868, 13.281], [4.74, 6.277, 9.987], [0.074, 7.737, 9.446], [3.237, 8.404, 8.207], [6.143, 3.333, 12.758], [6.129, 7.722, 11.793], [0.688, 3.689, 13.454], [4.987, 7.716, 10.671], [7.57, 10.186, 7.506], [10.188, 5.944, 13.045], [2.565, 8.672, 6.733], [7.52, 0.806, 12.086], [9.697, 3.078, 6.663], [7.281, 4.455, 12.548], [7.523, 4.696, 10.945], [9.949, 4.607, 13.975], [2.15, 1.126, 6.132], [9.974, 0.565, 7.57], [9.91, 5.659, 6.54], [6.497, 2.114, 6.893], [3.736, 4.984, 10.023], [7.138, 0.727, 6.322], [8.247, 1.347, 10.787], [8.919, 4.444, 7.012], [8.658, 4.427, 8.63], [4.135, 9.626, 8.835], [7.346, 3.924, 9.517], [5.349, 8.878, 9.598], [2.101, 8.767, 11.411], [6.092, 4.233, 8.508], [4.293, 1.437, 11.926], [2.488, 2.455, 7.028], [8.942, 10.105, 8.388], [6.124, 3.7, 6.964], [1.508, 7.546, 6.25], [8.492, 1.073, 5.477], [9.563, 2.168, 11.274], [2.185, 10.274, 12.047], [9.906, 7.098, 10.804], [3.309, 4.565, 8.494], [6.03, 0.002, 5.376], [0.724, 1.404, 5.4], [4.604, 3.784, 10.721], [3.454, 2.687, 23.933], [5.204, 3.804, 24.214], [10.458, 5.214, 23.732], [5.198, 5.175, 25.683], [1.57, 6.592, 21.438], [6.966, 0.038, 21.556], [6.87, 5.341, 21.597], [6.957, 1.221, 25.324], [6.955, 10.464, 23.742], [4.89, 2.538, 18.392], [1.703, 10.424, 25.696], [5.183, 2.696, 20.431], [6.952, 7.938, 23.924], [5.194, 9.213, 22.14], [5.124, 6.539, 21.918], [8.674, 1.203, 21.817], [1.602, 7.563, 19.365], [3.59, 0.007, 21.664], [10.307, 5.534, 21.515], [1.686, 2.92, 20.069], [3.443, 5.215, 23.732], [8.704, 2.663, 20.441], [8.708, 3.802, 24.217], [8.701, 5.177, 25.684], [1.758, 9.678, 22.099], [5.109, 4.023, 22.053], [8.71, 10.425, 25.694], [5.205, 10.425, 25.697], [5.202, 9.055, 24.224], [3.31, 5.459, 21.584], [3.451, 10.463, 23.74], [3.074, 0.018, 15.688], [10.457, 2.688, 23.935], [3.448, 6.466, 25.318], [1.705, 3.805, 24.22], [10.386, 10.4, 21.658], [10.456, 10.465, 23.736], [10.451, 7.939, 23.928], [5.208, 2.368, 25.743], [1.697, 7.618, 25.747], [6.914, 1.382, 19.958], [8.486, 6.566, 21.413], [3.924, 9.485, 19.972], [3.456, 1.218, 25.324], [5.635, 10.129, 17.148], [8.733, 4.073, 22.084], [9.067, 2.439, 18.45], [1.707, 2.367, 25.751], [5.202, 7.615, 25.746], [3.502, 6.811, 19.823], [6.837, 8.946, 20.224], [6.95, 6.468, 25.313], [0.501, 0.978, 14.735], [6.947, 5.214, 23.728], [5.13, 7.914, 20.458], [8.703, 9.056, 24.22], [10.457, 1.216, 25.324], [10.376, 4.091, 20.062], [1.589, 6.021, 18.069], [8.742, 8.203, 19.862], [6.959, 2.689, 23.93], [8.698, 7.618, 25.744], [8.077, 7.15, 18.053], [1.715, 4.029, 22.024], [1.7, 9.056, 24.221], [3.45, 7.938, 23.933], [5.28, 1.232, 21.852], [3.444, 4.139, 20.021], [1.701, 5.176, 25.694], [8.706, 2.368, 25.75], [8.723, 9.211, 21.971], [10.451, 6.47, 25.317], [6.594, 8.27, 14.443], [8.605, 3.855, 13.329], [10.189, 6.685, 19.627], [2.662, 5.681, 13.794], [3.175, 1.574, 20.479], [3.632, 0.418, 18.029], [1.088, 9.199, 14.854], [4.68, 6.741, 13.794], [7.833, 9.038, 16.381], [3.588, 4.963, 17.687], [1.934, 9.134, 18.151], [2.81, 4.287, 15.728], [4.487, 8.427, 15.735], [9.83, 5.03, 17.804], [0.088, 9.127, 20.078], [8.941, 1.284, 13.766], [2.376, 2.202, 14.842], [8.034, 0.825, 15.781], [9.544, 8.602, 13.267], [0.034, 0.286, 18.034], [10.068, 9.158, 16.414], [6.297, 6.28, 19.677], [0.545, 3.845, 10.982], [3.602, 3.545, 13.237], [9.877, 4.861, 15.521], [5.477, 6.687, 17.237], [0.308, 1.449, 20.442], [6.972, 3.814, 20.271], [7.007, 1.879, 17.538], [1.778, 2.435, 18.156]]}, "structure_after_r2SCAN": {"cell_angstrom": [10.5, 10.5, 31.0], "elements": "O Si O O O Si Si Si Si O O Si O O O O Si O O O O O O Si O Si O O O O O Si O O O O Si O O Si O O Si O Si Si O O O Si Si Si Si O Si Si O Si O O O Si Si O O O O O O O O O O Hf O O O Hf Hf Hf O O O Hf O O O O Hf Hf Hf Hf O Hf Hf O O O O O Hf Hf O O O Hf Hf Hf O O O O O O O Hf O O O O O O O Hf O O Hf Hf Hf O O Hf O O O O Hf O O O O O O Hf O O O Pr O Pr Pr O Pr Pr O O Pr Pr O Pr Pr O O Pr O O Pr O O O O O Pr O", "tags": "100111011111110000011000110101110111101010111000010100011101000001110001222211122121211111112122112221212221222211121112211212122111221122112212111111111111111111111111111111", "positions_angstrom": [[3.497, 8.129, 11.332], [4.524, 10.298, 5.912], [1.972, 4.996, 6.458], [3.353, 0.125, 9.806], [2.317, 5.218, 10.919], [4.534, 3.003, 12.15], [3.104, 3.962, 7.029], [6.006, 7.182, 13.322], [10.01, 7.587, 12.37], [1.172, 8.71, 10.06], [6.66, 4.936, 17.252], [2.875, 0.894, 11.145], [1.881, 2.083, 10.836], [2.207, 7.472, 15.255], [4.598, 0.019, 7.55], [3.506, 0.895, 5.249], [0.924, 6.164, 6.924], [7.426, 4.479, 6.306], [9.435, 8.549, 8.622], [1.204, 7.76, 12.502], [8.779, 0.132, 9.862], [1.912, 10.171, 6.854], [0.801, 6.593, 8.493], [9.848, 1.529, 6.257], [8.033, 10.024, 18.504], [6.124, 6.36, 17.787], [3.828, 8.836, 5.688], [7.39, 2.336, 9.712], [4.62, 3.964, 6.362], [6.83, 5.78, 13.316], [4.665, 6.237, 10.035], [0.042, 7.712, 9.452], [3.237, 8.404, 8.207], [6.044, 3.264, 12.724], [6.087, 7.704, 11.777], [0.585, 4.141, 13.192], [4.926, 7.692, 10.674], [7.57, 10.186, 7.506], [9.694, 6.288, 13.292], [2.565, 8.672, 6.733], [7.179, 0.709, 11.877], [9.697, 3.078, 6.663], [7.154, 4.416, 12.537], [7.43, 4.688, 10.939], [9.734, 4.752, 13.897], [2.15, 1.126, 6.132], [9.974, 0.565, 7.57], [9.91, 5.659, 6.54], [6.497, 2.114, 6.893], [3.646, 4.957, 10.044], [7.138, 0.727, 6.322], [8.139, 1.314, 10.771], [8.919, 4.444, 7.012], [8.658, 4.427, 8.63], [4.135, 9.626, 8.835], [7.33, 3.922, 9.51], [5.32, 8.836, 9.591], [2.02, 8.714, 11.435], [6.092, 4.233, 8.508], [4.162, 1.415, 12.001], [2.488, 2.455, 7.028], [8.942, 10.105, 8.388], [6.124, 3.7, 6.964], [1.508, 7.546, 6.25], [8.492, 1.073, 5.477], [9.374, 2.111, 11.453], [2.133, 10.214, 12.058], [9.839, 7.069, 10.797], [3.309, 4.565, 8.494], [6.03, 0.002, 5.376], [0.724, 1.404, 5.4], [4.495, 3.723, 10.7], [2.765, 2.878, 23.62], [4.515, 3.994, 23.901], [9.768, 5.404, 23.42], [4.508, 5.365, 25.37], [0.925, 6.787, 21.173], [6.289, 0.225, 21.204], [6.179, 5.522, 21.273], [6.268, 1.411, 25.011], [6.265, 10.655, 23.429], [4.193, 2.676, 18.094], [1.014, 10.615, 25.383], [4.511, 2.867, 20.106], [6.262, 8.128, 23.612], [4.487, 9.398, 21.808], [4.436, 6.731, 21.59], [7.976, 1.372, 21.529], [0.935, 7.85, 19.058], [2.89, 0.185, 21.363], [9.679, 5.709, 21.227], [1.036, 3.098, 19.726], [2.753, 5.405, 23.42], [8.048, 2.839, 20.168], [8.018, 3.993, 23.904], [8.011, 5.368, 25.371], [1.072, 9.896, 21.834], [4.423, 4.202, 21.724], [8.02, 10.616, 25.381], [4.515, 10.616, 25.384], [4.512, 9.246, 23.911], [2.629, 5.64, 21.262], [2.762, 10.654, 23.427], [2.639, 0.181, 15.43], [9.767, 2.878, 23.622], [2.758, 6.656, 25.005], [1.015, 3.996, 23.908], [9.719, 10.608, 21.351], [9.766, 10.656, 23.423], [9.761, 8.13, 23.615], [4.519, 2.558, 25.431], [1.007, 7.808, 25.435], [6.268, 1.592, 19.628], [7.807, 6.718, 21.15], [3.067, 9.589, 19.688], [2.766, 1.409, 25.011], [4.891, 10.06, 17.079], [8.063, 4.234, 21.768], [8.43, 2.748, 18.151], [1.018, 2.558, 25.438], [4.513, 7.806, 25.433], [2.806, 7.003, 19.486], [6.163, 9.078, 19.937], [6.26, 6.659, 25.0], [0.134, 1.15, 14.464], [6.258, 5.404, 23.416], [4.431, 8.1, 20.132], [8.013, 9.246, 23.907], [9.767, 1.407, 25.011], [9.749, 4.294, 19.756], [0.849, 6.346, 17.75], [8.139, 8.375, 19.703], [6.269, 2.879, 23.617], [8.008, 7.808, 25.432], [7.475, 7.313, 17.846], [1.038, 4.218, 21.716], [1.011, 9.246, 23.908], [2.76, 8.129, 23.621], [4.61, 1.395, 21.507], [2.748, 4.347, 19.66], [1.012, 5.366, 25.382], [8.016, 2.559, 25.438], [8.059, 9.391, 21.663], [9.761, 6.66, 25.005], [6.437, 8.288, 14.412], [8.486, 3.869, 13.292], [9.563, 6.895, 19.415], [2.469, 5.76, 13.604], [2.496, 1.766, 20.208], [2.993, 0.553, 17.777], [0.715, 9.337, 14.91], [4.467, 6.858, 13.659], [7.075, 9.358, 16.491], [2.913, 5.433, 17.404], [1.099, 9.392, 17.672], [2.429, 4.41, 15.515], [4.09, 8.654, 15.326], [9.169, 5.239, 17.586], [-0.48, 9.297, 19.857], [8.481, 0.745, 13.769], [1.991, 2.358, 14.595], [7.113, 1.106, 15.625], [9.5, 8.956, 12.964], [-0.655, 0.645, 17.708], [9.238, 9.803, 15.872], [5.589, 6.423, 19.356], [0.404, 3.698, 10.86], [3.49, 3.603, 13.186], [9.704, 4.746, 15.461], [4.863, 6.943, 16.946], [-0.4, 1.685, 20.171], [6.308, 4.007, 19.93], [6.345, 2.509, 17.205], [1.084, 2.46, 17.87]]}, "notes_on_the_results": {"known_limit": "Where our DFT code holds a lanthanide's 4f shell in the core, it uses pslibrary's PAW files with an added f projector. That projector was set by agreement with VASP, so a repeat in VASP isn't wholly independent. "}, "run_times": ["melt and quench of 2 cells with the learned potential PET-MAD, 64 runs (174 atoms): 2,315 to 6,805 s each on 4 vCPUs (AMD EPYC, Intel Xeon).", "r²SCAN relaxation in our DFT code, 128 runs (174 atoms): 188 to 1,014 s each on 16 vCPUs (AMD EPYC, Intel Xeon).", "HSE06 single point in our DFT code, 4 runs (174 atoms): 614 to 946 s each on 16 vCPUs (AMD EPYC, Intel Xeon)."]}